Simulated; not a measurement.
{"formula": "SrGaSn", "space_group": "P6_3/mmc", "property": "Seebeck coefficient against doping and temperature", "of": {"carriers": "holes"}, "method": {"name": "Boltzmann equation at a constant relaxation time, on HSE06's bands with spin–orbit coupling, as our own script fitted them to its levels and r²SCAN's", "program": "The DFT code and BoltzTraP2 26.3.1", "known_error": "In our tests on five undoped semimetals at 300 K, it had the wrong sign in two, and missed the measured coefficients by 8 to 79 μV/K, while it gave another, Fe₂VAl, a false gap of about 1 eV. In later tests with the DFT code on ScAs and WSi₂, whose bands overlap by over 1 eV, it had the right signs, and missed their small coefficients by up to 7 μV/K. Our only test on a doped crystal whose bands overlap by over 0.1 eV in r²SCAN was Cu₃SbSe₄, which is really a semiconductor, and there it missed measured coefficients by up to 370 μV/K."}, "notes": ["Each mass is that of one parabolic band with as many holes and the same conductivity or Seebeck coefficient. Those are of the holes alone, and count the undoped crystal's own among them.", "The values without an axis are for grains of all orientations side by side.", "While one sign of carrier conducts, the coefficient depends on how the relaxation time changes with energy, and not on its length. The second set of values has scattering in proportion to the density of states, which in doped crystals missed measurements by more, nearly always falling short, and sometimes had the wrong sign. Among undoped semimetals it had the measured sign in CoSi, NbP, NbAs, TaAs and ScAs, but on r²SCAN's bands not in Fe₂VAl.", "Doping only moves the Fermi level in the static crystal's bands, which is crude at 10²¹ per cm³. Phonon drag and polarons are left out, and whether the crystal can be so doped or so heated isn't calculated."], "caution": "Some of these results are doubtful; see the notes after them.", "structure": {"cell": {"a": 4.56, "c": 18.935}, "sites": [["Sr", "2a", 0, 0, 0], ["Sr", "2b", 0, 0, 0.25], ["Ga", "4f", "1/3", "2/3", 0.1607], ["Sn", "4f", "1/3", "2/3", 0.6164]], "relaxed_in": "r²SCAN", "starting_structure": "a measured one from the Crystallography Open Database"}, "values": {"net_doping_per_cm3": [1e+18, 1e+19, 1e+20, 1e+21], "seebeck_coefficient_microvolt_per_K": {"300 K": [-5, -4, -3, -1], "600 K": [-15, -15, -15, -4], "900 K": [-27, -27, -26, -7]}, "seebeck_coefficient_with_scattering_by_density_of_states_microvolt_per_K": {"300 K": [26, 26, 23, -10], "600 K": [31, 31, 26, -20], "900 K": [26, 26, 22, -23]}, "seebeck_coefficient_by_axis_microvolt_per_K": {"a": {"300 K": [-1, -1, -1, -2], "600 K": [-10, -10, -8, -1], "900 K": [-23, -23, -20, 4]}, "c": {"300 K": [-8, -7, -5, 1], "600 K": [-21, -21, -21, -8], "900 K": [-31, -31, -31, -21]}}, "conductivity_over_relaxation_time_1e18_per_ohm_m_s": {"300 K": [80, 80, 80, 59], "600 K": [81, 81, 79, 62], "900 K": [81, 81, 79, 64]}, "conductivity_over_relaxation_time_by_axis_1e18_per_ohm_m_s": {"a": {"300 K": [58, 58, 58, 51], "600 K": [59, 59, 58, 52], "900 K": [60, 60, 59, 54]}, "c": {"300 K": [120, 120, 120, 76], "600 K": [130, 130, 120, 81], "900 K": [120, 120, 120, 85]}}, "undoped_seebeck_coefficient_microvolt_per_K": {"300 K": -5, "600 K": -15, "900 K": -27}, "undoped_seebeck_coefficient_with_scattering_by_density_of_states_microvolt_per_K": {"300 K": 26, "600 K": 31, "900 K": 26}, "undoped_seebeck_coefficient_by_axis_microvolt_per_K": {"a": {"300 K": -1, "600 K": -10, "900 K": -23}, "c": {"300 K": -8, "600 K": -21, "900 K": -31}}, "undoped_conductivity_over_relaxation_time_1e18_per_ohm_m_s": {"300 K": 80, "600 K": 81, "900 K": 81}, "undoped_conductivity_over_relaxation_time_by_axis_1e18_per_ohm_m_s": {"a": {"300 K": 58, "600 K": 59, "900 K": 60}, "c": {"300 K": 120, "600 K": 130, "900 K": 120}}, "undoped_carriers_of_each_sign_per_cm3": {"300 K": 4.7e+20, "600 K": 5e+20, "900 K": 5.4e+20}, "fermi_level_below_the_valence_band_top_eV": {"300 K": [0.63, 0.63, 0.65, 0.94], "600 K": [0.64, 0.65, 0.67, 0.93], "900 K": [0.66, 0.66, 0.68, 0.93]}, "conductivity_mass_in_electron_masses": {"300 K": [0.34, 0.34, 0.34, 0.54], "600 K": [0.34, 0.34, 0.35, 0.54], "900 K": [0.36, 0.36, 0.37, 0.55]}, "seebeck_mass_in_electron_masses": {"300 K": [0.38, 0.38, 0.4, 0.3], "600 K": [0.28, 0.28, 0.27, 0.24], "900 K": [0.24, 0.24, 0.24, 0.24]}, "overlap_of_these_bands_eV": 1.03}, "ground_state": {"method": "r²SCAN", "program": "dft", "energy_above_hull_meV_per_atom": 0, "magnetic_order": "none"}, "notes_on_the_results": {"notes": ["The bands are r²SCAN's, corrected by a fit to HSE06's own levels at 46 k-points. Near the edges the fit misses a point that is left out of it by about 7 meV, on average.", "The bands have an overlap of 1.03 eV, against an overlap of 0.96 eV in r²SCAN with spin–orbit coupling. A narrow gap or an overlap can change much with the method, and these results with it.", "Within 0.3 eV of their top, the valence bands have maxima at a point near k = (0.05, 0.04, 0) (6 valleys). Here k is in the reciprocal axes of the conventional cell. Valleys with a barrier of under 15 meV between them count as one.", "BoltzTraP2 interpolated the bands from 579 k-points that symmetry leaves distinct, and misses further points in and around the overlap by about 5 meV.", "If the real crystal has a gap, even HSE06 may leave it too narrow or closed, since the structure was relaxed without one, which can move the bonds that set it.", "The undoped crystal's own electrons and holes change the coefficient by 10 μV/K or more up to 10²⁰ per cm³ at 300 K, up to 10²¹ at 600 K and up to 10²¹ at 900 K, and the second set's often at heavier doping and lower temperature too. Those values, of which some even have their sign reversed, hang on the overlap, and on giving electrons and holes the same relaxation time.", "The undoped values hang on the overlap, and the coefficient above all on the assumption that electrons and holes have the same relaxation time. At 300, 600 and 900 K the two sets disagree even in its sign, so the bands alone don't settle it.", "No doping that was calculated gives the coefficient the carriers' own sign, so they have no power factor."]}, "run_times": {"this_property": ["r²SCAN+SOC single point with band energies, 13 runs (12 atoms, 243 k-points): from 19 s (bands at 4 k-points) to 78 s (bands at 81 k-points) on 16 vCPUs (AMD EPYC), summing to 9.6 min.", "Gaussian-process model of a hybrid's correction to the bands, 4 runs: 1 to 3 s each on 4 vCPUs (AMD EPYC), summing to 8 s.", "HSE06+SOC single point with band energies, 4 runs (12 atoms, 16 k-points, light settings): from 8.7 min (bands at 9 k-points) to 12 min (bands at 12 k-points) on 32 vCPUs (AMD EPYC), summing to 42 min.", "BoltzTraP2, band interpolation and Boltzmann transport (12 atoms, 20 bands, 579 irreducible k-points): 15 s on 4 vCPUs (AMD EPYC).", "BoltzTraP2, band interpolation and search for valleys (12 atoms, 20 bands, 579 irreducible k-points): 10 s on 4 vCPUs (AMD EPYC).", "Together these used 25 vCPU-hours."]}}